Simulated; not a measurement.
{"material": "Fm-3m Ca(111) on P6₃/mmc Ti₃Al(0001)", "family": "joints between two conductors", "design": {"substrate": "Ti3Al", "film": "Ca", "fit": 1}, "method": "One abrupt interface between two stoichiometric slabs in vacuum, at 0 K, with the film strained to the substrate. Indices are on the axes of each space group's standard setting. Each crystal was relaxed beforehand in r²SCAN+rVV10 in VASP. The learned potential PET-MAD ranked its faces and endings, and with D3 chose the arrangement, and but for magnetic metals and some other magnets set the film's thinning and inner displacements and each slab's far face, which DFT holds as they are. r²SCAN+rVV10 in our DFT code (PAW, 480 eV, dipole correction) relaxed up to 6 Å on each side of the interface, and the same atoms of each slab alone, for up to three pairs of endings. The values are those of the pair with the highest work of separation less the cost of its two cuts, which is the potential's less what the bare slabs gain in DFT.", "check_against_measurements": {"summary": "The works were compared with published values for 30 pairs. The 6 pairs of solid elements, whose values rest on estimated surface energies, were 0.27 J/m² off (root mean square), but the 24 of a metal on a carbide, nitride or boride, mostly measured as liquid drops and then raised by 28% (the median by which the solid metals' calculated surface energies exceed their liquids' measured surface tensions), were 1.3 J/m² too high on average, and their differences hardly beat predicting none (1.15 against 1.26 J/m²). The work functions of 41 faces, nearly all of elements, were 0.31 eV off, and 0.11 eV too low on average. Works between other compounds, and the distance, are unchecked. About a fifth of the library was added after this comparison: most of its magnets, ordered alloys and semimetals, every crystal of over 24 atoms, and those with Pr, Nd or a noble gas.", "properties": {"work of separation": {"bar": "missed, with an error in a change of 1.18 J/m², against a bar of 0.45 and 1.44 for predicting no change", "least_change_taken_as_resolved": "1.45 J/m²"}, "contact potential": {"bar": "missed, with an error in a change of 0.41 eV, against a bar of 0.30 and 0.82 for predicting no change", "least_change_taken_as_resolved": "0.45 eV"}}}, "warnings": ["Nothing tests how far the two crystals would react in time, or whether this interface could be grown. Other faces, endings or oxygen contents can give very different values."], "substrate": {"formula": "Ti3Al", "space_group": "P6_3/mmc", "lattice_lengths_A": [5.74, 5.74, 4.624], "face": "(0001)", "cells_in_the_ending": 1, "outer_planes_before_relaxing": "Ti₃Al, Ti₃Al at 2.3 Å", "on_the_relaxed_bare_face": "each element's outermost atom lies at a depth of 0.0 Å for Al and 0.1 Å for Ti", "bare_work_function_eV": 4.36}, "film": {"formula": "Ca", "space_group": "Fm-3m", "lattice_lengths_A": [5.555, 5.555, 5.555], "face": "(111)", "cells_in_the_ending": 1, "outer_planes_before_relaxing": "Ca, Ca at 3.2 Å", "note": "The lattice lengths are the unstrained crystal's, and the bare levels the strained film's.", "bare_work_function_eV": 3.22}, "fit": "9 cells of Ca(111) on 4 of Ti₃Al(0001), with [1-10] along [11-20], in 114.2 Å² and 116 atoms; the film is strained by −2.6% and −2.6% in the plane and +0.5% along its normal", "values": {"work_of_separation_J_per_m2": 2.19, "shortest_distance_across_A": 2.97, "contact_potential_eV": -1.14}, "standard_errors": {}, "definitions": {"work_of_separation_J_per_m2": "The energy to part the interface into two relaxed slabs, with the film still strained.", "shortest_distance_across_A": "The shortest distance between an atom of the substrate and one of the film.", "contact_potential_eV": "The film's work function less the substrate's, on the bare faces that join."}, "search": ["the learned potential PET-MAD, with D3's dispersion, relaxed 32 placings, and has a work of separation of 2.16 J/m² for this one", "Ti₃Al ends, before relaxing and in one cell of its face, in Ti₃Al, Ti₃Al at 2.3 Å"], "other_endings": [], "bonding": "shortest distance across 2.97 Å (Ca–Al, the film's atom first); contacts within 1.17 times their covalent radii and 0.7 Å of both atoms' shortest: Ca–Al 4.4 per nm² at 2.97–3.40 Å, Ca–Ti 16.6 per nm² at 2.98–3.75 Å", "structure": {"cell_A": [[11.481, 0.0, 0.0], [-5.74, 9.943, 0.0], [0.0, 0.0, 35.84]], "symbols": "Ti Ti Ti Al Ti Ti Ti Al Ti Ti Ti Al Ti Ti Ti Al Ti Ti Ti Al Ti Ti Ti Al Ti Ti Ti Al Ti Ti Ti Al Ti Ti Ti Al Ti Ti Ti Al Ti Ti Ti Al Ti Ti Ti Al Ti Ti Ti Al Ti Ti Ti Al Ti Ti Ti Al Ti Ti Ti Al Ti Ti Ti Al Ti Ti Ti Al Ti Ti Ti Al Ti Ti Ti Al Ca Ca Ca Ca Ca Ca Ca Ca Ca Ca Ca Ca Ca Ca Ca Ca Ca Ca Ca Ca Ca Ca Ca Ca Ca Ca Ca Ca Ca Ca Ca Ca Ca Ca Ca Ca", "substrate_atoms": 80, "positions_from_the_learned_potential_A": [[1.52, 0.87, 7.17], [2.87, 3.21, 7.16], [4.21, 0.88, 7.16], [-0.0, 3.31, 7.06], [1.42, 4.13, 9.39], [0.0, 1.68, 9.39], [-1.41, 4.13, 9.39], [2.87, 1.66, 9.44], [1.46, 0.85, 11.73], [2.87, 3.28, 11.73], [4.28, 0.85, 11.73], [-0.0, 3.31, 11.73], [1.41, 4.12, 14.1], [0.01, 1.7, 14.09], [-1.4, 4.13, 14.08], [2.86, 1.67, 14.04], [1.49, 0.85, 16.36], [2.88, 3.25, 16.37], [4.3, 0.83, 16.23], [-0.02, 3.32, 16.47], [-1.35, 5.85, 7.17], [-0.0, 8.18, 7.16], [1.34, 5.85, 7.16], [-2.87, 8.28, 7.06], [-1.45, 9.1, 9.39], [-2.87, 6.66, 9.39], [-4.28, 9.1, 9.39], [0.0, 6.63, 9.44], [-1.41, 5.82, 11.73], [-0.0, 8.25, 11.73], [1.41, 5.82, 11.73], [-2.87, 8.29, 11.73], [-1.47, 9.1, 14.04], [-2.87, 6.65, 14.09], [-4.28, 9.12, 14.09], [-0.0, 6.61, 14.0], [-1.39, 5.85, 16.31], [0.01, 8.26, 16.17], [1.37, 5.87, 16.32], [-2.83, 8.3, 16.41], [7.26, 0.87, 7.17], [8.61, 3.21, 7.16], [9.95, 0.88, 7.16], [5.74, 3.31, 7.06], [7.16, 4.13, 9.39], [5.74, 1.68, 9.39], [4.33, 4.13, 9.39], [8.61, 1.66, 9.44], [7.21, 0.85, 11.73], [8.61, 3.28, 11.73], [10.02, 0.85, 11.73], [5.74, 3.31, 11.73], [7.16, 4.14, 14.08], [5.73, 1.69, 14.03], [4.31, 4.12, 14.09], [8.62, 1.67, 13.99], [7.2, 0.84, 16.14], [8.59, 3.24, 16.3], [9.95, 0.85, 16.29], [5.75, 3.27, 16.38], [4.39, 5.85, 7.17], [5.74, 8.18, 7.16], [7.08, 5.85, 7.16], [2.87, 8.28, 7.06], [4.29, 9.1, 9.39], [2.87, 6.66, 9.39], [1.46, 9.1, 9.39], [5.74, 6.63, 9.44], [4.34, 5.82, 11.73], [5.74, 8.25, 11.73], [7.15, 5.82, 11.73], [2.87, 8.29, 11.73], [4.29, 9.11, 14.05], [2.86, 6.64, 14.06], [1.45, 9.11, 14.01], [5.74, 6.63, 14.05], [4.33, 5.84, 16.33], [5.71, 8.26, 16.34], [7.14, 5.82, 16.38], [2.83, 8.32, 16.29], [-0.36, 7.84, 28.78], [7.29, 5.62, 25.61], [-2.27, 6.73, 22.38], [-4.19, 7.82, 19.17], [3.46, 7.84, 28.78], [-0.36, 5.62, 25.61], [1.55, 6.73, 22.39], [-0.38, 7.83, 19.11], [-4.19, 7.84, 28.78], [3.47, 5.62, 25.61], [5.38, 6.73, 22.42], [3.51, 7.8, 19.16], [1.55, 4.53, 28.78], [9.21, 2.31, 25.61], [-0.35, 3.41, 22.44], [-2.22, 4.49, 19.17], [5.38, 4.53, 28.78], [1.55, 2.31, 25.61], [3.48, 3.41, 22.39], [1.52, 4.48, 19.19], [-2.28, 4.53, 28.78], [5.38, 2.31, 25.61], [7.3, 3.41, 22.38], [5.38, 4.53, 19.16], [3.46, 1.21, 28.78], [5.38, 8.94, 25.61], [1.56, 0.1, 22.39], [-0.34, 1.24, 19.17], [7.29, 1.21, 28.78], [-2.27, 8.94, 25.61], [5.39, 0.1, 22.36], [3.47, 1.19, 19.16], [-0.36, 1.21, 28.78], [1.55, 8.94, 25.61], [9.21, 0.1, 22.38], [7.29, 1.22, 19.09]], "relaxed_positions_A": [[1.52, 0.87, 7.17], [2.87, 3.21, 7.16], [4.21, 0.88, 7.16], [-0.0, 3.31, 7.06], [1.42, 4.13, 9.39], [0.0, 1.68, 9.39], [-1.41, 4.13, 9.39], [2.87, 1.66, 9.44], [1.46, 0.85, 11.73], [2.87, 3.28, 11.73], [4.28, 0.85, 11.73], [0.0, 3.31, 11.73], [1.4, 4.12, 14.1], [0.0, 1.7, 14.09], [-1.4, 4.13, 14.08], [2.86, 1.67, 14.03], [1.49, 0.84, 16.33], [2.89, 3.25, 16.34], [4.3, 0.83, 16.22], [-0.02, 3.32, 16.48], [-1.35, 5.85, 7.17], [-0.0, 8.18, 7.16], [1.34, 5.85, 7.16], [-2.87, 8.28, 7.06], [-1.45, 9.1, 9.39], [-2.87, 6.66, 9.39], [-4.28, 9.1, 9.39], [0.0, 6.63, 9.44], [-1.41, 5.82, 11.73], [0.0, 8.25, 11.73], [1.41, 5.82, 11.73], [-2.87, 8.29, 11.73], [-1.48, 9.1, 14.05], [-2.87, 6.65, 14.08], [-4.28, 9.11, 14.09], [-0.0, 6.61, 14.0], [-1.39, 5.85, 16.28], [0.01, 8.27, 16.15], [1.38, 5.88, 16.29], [-2.83, 8.3, 16.42], [7.26, 0.87, 7.17], [8.61, 3.21, 7.16], [9.95, 0.88, 7.16], [5.74, 3.31, 7.06], [7.16, 4.13, 9.39], [5.74, 1.68, 9.39], [4.33, 4.13, 9.39], [8.61, 1.66, 9.44], [7.21, 0.85, 11.73], [8.61, 3.28, 11.73], [10.02, 0.85, 11.73], [5.74, 3.31, 11.73], [7.15, 4.14, 14.08], [5.73, 1.7, 14.04], [4.32, 4.13, 14.08], [8.62, 1.67, 13.98], [7.2, 0.83, 16.13], [8.58, 3.23, 16.26], [9.95, 0.84, 16.25], [5.75, 3.27, 16.4], [4.39, 5.85, 7.17], [5.74, 8.18, 7.16], [7.08, 5.85, 7.16], [2.87, 8.28, 7.06], [4.29, 9.1, 9.39], [2.87, 6.66, 9.39], [1.46, 9.1, 9.39], [5.74, 6.63, 9.44], [4.34, 5.82, 11.73], [5.74, 8.25, 11.73], [7.15, 5.82, 11.73], [2.87, 8.29, 11.73], [4.29, 9.11, 14.05], [2.86, 6.65, 14.05], [1.47, 9.1, 14.01], [5.74, 6.63, 14.05], [4.32, 5.83, 16.31], [5.72, 8.26, 16.32], [7.14, 5.81, 16.35], [2.83, 8.32, 16.3], [-0.38, 7.85, 28.84], [7.28, 5.63, 25.67], [-2.27, 6.73, 22.42], [-4.19, 7.82, 19.17], [3.45, 7.85, 28.84], [-0.38, 5.63, 25.67], [1.56, 6.73, 22.42], [-0.38, 7.82, 19.1], [-4.21, 7.85, 28.84], [3.45, 5.63, 25.67], [5.38, 6.73, 22.46], [3.52, 7.79, 19.14], [1.53, 4.54, 28.84], [9.19, 2.32, 25.67], [-0.35, 3.41, 22.45], [-2.22, 4.5, 19.16], [5.36, 4.54, 28.84], [1.54, 2.32, 25.67], [3.47, 3.41, 22.42], [1.54, 4.49, 19.16], [-2.29, 4.54, 28.84], [5.36, 2.32, 25.67], [7.3, 3.41, 22.42], [5.38, 4.53, 19.17], [3.45, 1.22, 28.84], [5.36, 8.95, 25.67], [1.56, 0.1, 22.42], [-0.34, 1.23, 19.15], [7.28, 1.22, 28.84], [-2.29, 8.95, 25.67], [5.39, 0.1, 22.39], [3.46, 1.2, 19.15], [-0.38, 1.22, 28.84], [1.54, 8.95, 25.67], [9.21, 0.1, 22.41], [7.3, 1.22, 19.08]], "largest_force_eV_per_A": 0.065}, "run_times": ["structure search with the learned potential PET-MAD and D3 (116 atoms): 151 s on 16 vCPUs (AMD EPYC).", "r²SCAN+rVV10 relaxation of a slab in our DFT code, 2 runs (80 to 116 atoms): 94 to 239 s each on 16 vCPUs (AMD EPYC).", "r²SCAN+rVV10 single point of a slab in our DFT code, 2 runs (80 to 116 atoms): 112 to 459 s each on 16 vCPUs (AMD EPYC).", "r²SCAN+rVV10 relaxation of a slab in our DFT code (36 atoms): 50 s on 16 vCPUs (AMD EPYC).", "r²SCAN+rVV10 single point of a slab in our DFT code (36 atoms): 179 s on 16 vCPUs (AMD EPYC)."]}